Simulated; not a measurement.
{"formula": "AgSbO3", "space_group": "Fd-3m", "property": "electronic permittivity and Born charges", "method": {"name": "HSE06 perturbation theory, with the ions held, on the structure from r²SCAN", "program": "dft", "known_error": "In our tests of HSE06 on 19 crystals without moments, the electronic permittivity was typically 2% from the measured one, and at worst 35% too low."}, "notes": ["The indices and the reflectance, at normal incidence, hold well below the gap and above the vibrations, and the polarisability is by Clausius and Mossotti's relation.", "Tensors have x along a and y in the plane of a and b, and a Born tensor is that of the atom at its site's listed position, with a row for each direction of the field.", "The values leave out spin–orbit coupling.", "The remaining notes are on the crystal's structure and ground state.", "r²SCAN puts Cu's and Ag's filled d levels too high, so such a compound's gap is typically 0.8 to 1.5 eV too narrow, and can close.", "With spin–orbit coupling a gap in r²SCAN is usually too narrow, so it needn't be nearer the real one than the gap without."], "caution": "Some of these results are doubtful; see the notes after them.", "values": {"electronic_permittivity": 3.9, "refractive_index": 1.98, "principal_refractive_indices": [1.975, 1.975, 1.975], "birefringence": 0.0, "reflectance_below_the_gap": 0.107, "electronic_polarisability_Å3_per_formula_unit": 7.98, "electronic_permittivity_tensor": [[3.9, 0, 0], [0, 3.9, 0], [0, 0, 3.9]], "born_charges_e": [{"site": "Ag", "mean": 1.32, "tensor": [[1.32, -0.45, -0.45], [-0.45, 1.32, -0.45], [-0.45, -0.45, 1.32]]}, {"site": "Sb", "mean": 5.04, "tensor": [[5.04, 0.13, 0.13], [0.13, 5.04, 0.13], [0.13, 0.13, 5.04]]}, {"site": "O", "mean": -2.12, "tensor": [[-1.84, 0, 0], [0, -2.26, -0.82], [0, -0.82, -2.26]]}]}, "structure": {"origin_choice": 2, "cell": {"a": 10.285}, "sites": [["Ag", "16c", 0, 0, 0], ["Sb", "16d", 0.5, 0.5, 0.5], ["O", "48f", 0.4257, 0.125, 0.125]], "relaxed_in": "r²SCAN", "starting_structure": "a measured one from the Crystallography Open Database"}, "ground_state": {"method": "r²SCAN", "program": "dft", "energy_above_hull_meV_per_atom": 0, "magnetic_order": "none"}, "notes_on_the_results": {"notes": ["Where the gap without exact exchange is narrow or closed, as it is here, HSE06's electronic permittivity can be far off.", "The structure's stability wasn't tested in HSE06. In r²SCAN a vibration at Γ is imaginary, at 39i cm⁻¹."]}, "run_times": {"this_property": ["HSE06 single point (20 atoms, 3×3×3 k-mesh): 39 s on 16 vCPUs (Intel Xeon).", "HSE06 DFPT permittivity and Born charges with their ground state (20 atoms, 3×3×3 k-mesh, 4×4×4 k-mesh for the field's response in a reduced basis, 2×2×2 k-mesh for the exact exchange in that response): 6.9 min on 16 vCPUs (AMD EPYC).", "Together these used 2.0 vCPU-hours."]}}